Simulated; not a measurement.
{"material": "amorphous W₆₄Ta₂₄Cu₁₂", "family": "amorphous metals", "design": {"base": "W", "second": "Cu", "second_percent": 12, "third": "Ta", "third_percent": 24, "fourth": null, "fourth_percent": 0}, "nominal_atomic_percent": {"Cu": 12.0, "Ta": 24.0, "W": 64.0}, "method": "The learned potential PET-MAD-S 1.6 cooled 6 melts of about 100 atoms (starting temperature 3000 to 3400 K) at 24 to 210 K/ps, with its pressure corrected to DFT's, to 45% of their starting temperature, and then to 300 K in a few ps. r²SCAN then relaxed each glass's atoms and volume at 0 K. So fast a quench leaves more disorder than a real glass has, and the composition may really crystallise or unmix. VASP then calculated the cells in r²SCAN at one k-point, without spin. A cell counts as relaxed if no force is over 0.15 eV/Å. For the moduli, our DFT code relaxed the atoms of each cell further, to a tolerance of 0.01 eV/Å, in r²SCAN at one k-point, at VASP's volume and with spin treated as in VASP. In the cells that gave moduli, atoms moved by up to 0.37 Å, so some of the moduli are of a slightly different structure from the other values'. Our DFT code then relaxed the atoms again under each of six strains, at ±1%. A cell gives no moduli if an atom then moves by over 0.15 Å. The cells that stay elastic may be stiffer than the others. One k-point is coarse for a metal, so a finer mesh could move the moduli either way. The moduli are Voigt's averages, an upper bound. Neighbours are counted within the mean of their solid-angle shells, and their means are over the atoms. The mean bond length averages each kind of bond's median. The formation energy is from the elements' crystals and molecules, whose runs had their own cutoff and k-meshes, with no correction.", "check_against_measurements": {"summary": "Against measurements on amorphous metals, this method's mean error, and its root-mean-square error in a change, were: density 3% high and 9% (31 cases); Young's modulus 9% low and 17% (58 cases, and 2 with no value). Over amorphous materials of all sorts, they were 1% high and 2% for 50 bond lengths, and 1% high and 13% for 53 coordination numbers. No formation energy or thermal conductivity was compared. Magnetisations were compared almost only for alloys rich in Fe, Co and Ni. The spins start parallel, so a dilute alloy can keep a moment here and really be no ferromagnet, as Co₄₅Y₅₅ did, with 0.12 T. Moduli for which DFT relaxed the atoms under strain, as here, weren't compared with measurements. In those that were, a learned potential proposed how the atoms shift, which relaxes them less fully, and so gives stiffer values. So this record's method is probably further below measured moduli, on average, than that comparison shows.", "properties": {"density": {"bar": "missed, with an error in a change of 9%, against a bar of 5.5% and 80% for predicting no change", "least_change_taken_as_resolved": "10%"}, "Young's modulus": {"bar": "unchecked", "least_change_taken_as_resolved": "22%"}}}, "density_g_per_cm3": {"mean": 17.073, "standard_error": 0.011, "cells": 5}, "youngs_modulus_gpa": {"mean": 156.084, "standard_error": 5.724, "cells": 4}, "mean_coordination": {"mean": 12.664, "standard_error": 0.06, "cells": 5}, "mean_bond_length_angstrom": {"mean": 2.876, "standard_error": 0.005, "cells": 5}, "formation_energy_ev_per_atom": {"mean": 0.346, "standard_error": 0.002, "cells": 5}, "reuss_lower_bound_on_youngs_modulus_gpa": 145.278, "neighbours": {"Cu": {"Cu": {"number": 1.5, "median_distance_angstrom": 2.552}, "Ta": {"number": 3.017, "median_distance_angstrom": 2.791}, "W": {"number": 6.583, "median_distance_angstrom": 2.718}}, "Ta": {"Cu": {"number": 1.508, "median_distance_angstrom": 2.791}, "Ta": {"number": 3.183, "median_distance_angstrom": 3.028}, "W": {"number": 8.733, "median_distance_angstrom": 2.957}}, "W": {"Cu": {"number": 1.234, "median_distance_angstrom": 2.718}, "Ta": {"number": 3.275, "median_distance_angstrom": 2.957}, "W": {"number": 8.162, "median_distance_angstrom": 2.859}}}, "notes_on_the_results": {"remarks": ["1 of the 6 melts showed Bragg peaks at first, and ended amorphous only when cooled again, faster.", "Cell 3 gave no relaxation. The relaxation stalled.", "Cell 6 gave no elastic constants. An atom moved by over 0.15 Å under a strain of 1%, which doesn't count as elastic."]}, "run_times": ["tight r²SCAN relaxation in our DFT code, 5 runs (100 atoms): 37 to 102 s each on 16 vCPUs (AMD EPYC, Intel Xeon).", "r²SCAN relaxations in our DFT code at a strain of each sign, 25 runs (100 atoms): 84 to 249 s each on 16 vCPUs (AMD EPYC, Intel Xeon)."]}